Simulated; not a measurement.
{"formula": "Cu2InRuO6", "space_group": "P-1", "property": "band gap and magnetic moments under pressure", "method": {"name": "r²SCAN, from cells of slightly less and more volume with the shape and atoms relaxed, at 0 K", "program": "dft", "known_error": "In our tests of r²SCAN on nine mostly stiff crystals without moments, the gap's dE/d ln V was on average 1.0 eV from the measured one and its dE/dP 7 meV per GPa, though a soft crystal's error per GPa can be many times that, and those tests say nothing of a magnet's slopes."}, "notes": ["The remaining notes are on the crystal's structure and ground state.", "r²SCAN binds monovalent Cu in oxides too weakly against divalent Cu and the metal, by about 0.1 eV for each Cu atom in our test against measurement. So it makes Cu₂O unstable against CuO and Cu, though the real one is stable.", "r²SCAN can choose the wrong magnetic order, or give one to a crystal that really has none."], "caution": "Some of these results are doubtful; see the notes after them.", "values": {"gap_slope_with_pressure_meV_per_GPa": -9.7, "gap_slope_with_log_volume_eV": 1.03, "least_direct_gap_slope_with_log_volume_eV": -0.05, "log_moment_slope_with_log_volume": 0.29, "hydrostatic_bulk_modulus_GPa": 106}, "structure": {"cell": {"a": 5.548, "b": 5.71, "c": 7.127, "alpha": 84.6, "beta": 85, "gamma": 87.02}, "sites": [["Cu", "2i", 0.2145, 0.165, 0.2471], ["Cu", "2i", 0.256, 0.6127, 0.9376], ["In", "2i", 0.2521, 0.633, 0.4304], ["Ru", "2i", 0.2396, 0.1903, 0.7666], ["O", "2i", 0.0769, 0.6356, 0.1747], ["O", "2i", 0.1129, 0.8948, 0.8203], ["O", "2i", 0.1188, 0.2515, 0.4986], ["O", "2i", 0.3465, 0.2599, 0.0022], ["O", "2i", 0.3945, 0.5177, 0.6911], ["O", "2i", 0.454, 0.9317, 0.3275]], "relaxed_in": "r²SCAN", "starting_structure": "a calculated one from the Alexandria database"}, "ground_state": {"method": "r²SCAN", "program": "dft", "energy_above_hull_meV_per_atom": 76, "band_gap_eV": 0.39, "magnetic_order": "ferrimagnetic"}, "notes_on_the_results": {"notes": ["With 1% less and more volume (steps of 0.01 in ln V), and the shape and atoms relaxed, in the same magnetic order, the pressure changes by +1.10 and −1.03 GPa, which is a bulk modulus of 106 GPa. Each 1% of volume changes a by 0.34%, b by 0.59% and c by 0.17%, and the angles too.", "The r²SCAN gap changes by −11 meV when squeezed and by +10 meV when stretched, so dE/d ln V is 1.03 eV and dE/dP is −9.7 meV per GPa.", "The least direct gap changes by 0 meV when squeezed and by −1 meV when stretched, so its dE/d ln V is −0.05 eV and its dE/dP is 0.5 meV per GPa.", "The integral of the spin density's size, which is 0.37 μB per atom, changes by −0.31% when squeezed and by +0.27% when stretched, so d ln m/d ln V is 0.29. The net moment doesn't change.", "A slope of under 1 eV in the volume is within the method's error, so even its sign is unsure.", "The remaining notes are on the crystal's structure and ground state.", "The crystal's relaxation began in space group C2/c with 20 atoms in the primitive cell, and didn't keep that symmetry.", "Without a U, the gap in r²SCAN of a compound with moments on an open d shell can be several times too narrow.", "The ground state leaves out spin–orbit coupling, which is strong on Ru, and can change or remove the moments, and with them the order and any gap."]}, "run_times": {"this_property": ["r²SCAN relaxation in a fixed cell, 9 runs (40 atoms, 96 k-points, spin-polarised): from 1.9 min (3 steps) to 4.4 min (6 steps) on 16 vCPUs (AMD EPYC), summing to 28 min.", "r²SCAN single point, 3 runs (20 atoms, 192 k-points, spin-polarised): 25 to 34 s each on 16 vCPUs (AMD EPYC), summing to 89 s.", "r²SCAN single point with band energies, 3 runs (20 atoms, 192 k-points, bands at 99 k-points, spin-polarised): 35 to 42 s each on 16 vCPUs (AMD EPYC), summing to 2.0 min.", "Together these used 8.3 vCPU-hours."]}}